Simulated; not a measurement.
{"formula": "HfTi2", "space_group": "P-62m", "property": "electric field gradients and quadrupole couplings", "method": {"name": "r²SCAN", "program": "dft", "known_error": "In our tests on 74 crystals, 83 quadrupole couplings of various elements lay typically 10% from the measured ones, and within 25% four times in five, though small ones can be far off."}, "notes": ["The gradients are for atoms at rest. Vzz is the tensor's principal value of largest size. A coupling is the size of eQVzz/h, for the isotope's tabulated quadrupole moment Q (Stone, IAEA, INDC(NDS)-0833, 2021). A site's number counts its element's sites in the structure's order.", "Spin–orbit coupling is left out, which can move the gradients at and beside Hf. In our tests it moved some heavy elements' by next to nothing, and Bi's in Bi₂Se₃ by over half."], "caution": "Some of these results are doubtful; see the notes after them.", "structure": {"cell": {"a": 5.273, "c": 4.744}, "sites": [["Hf", "2c", "1/3", "2/3", 0], ["Ti", "1a", 0, 0, 0], ["Ti", "3g", 0.3158, 0, 0.5]], "relaxed_in": "r²SCAN", "starting_structure": "a calculated one from the Open Quantum Materials Database"}, "values": {"sites": {"Hf": {"Vzz_1e21_V_per_m2": 12.3, "asymmetry": 0.0, "isotope": "177Hf", "quadrupole_coupling_size_MHz": 1000, "highest_NQR_line_MHz": 214}, "Ti1": {"Vzz_1e21_V_per_m2": 1.05, "asymmetry": 0.0, "Vzz_axis": "along c", "isotope": "49Ti", "quadrupole_coupling_size_MHz": 6.27, "highest_NQR_line_MHz": 1.34}, "Ti2": {"Vzz_1e21_V_per_m2": 1.78, "asymmetry": 0.9, "Vzz_axis": "along c", "isotope": "49Ti", "quadrupole_coupling_size_MHz": 10.7, "highest_NQR_line_MHz": 2.08}}}, "ground_state": {"method": "r²SCAN", "program": "dft", "energy_above_hull_meV_per_atom": 62, "magnetic_order": "none"}, "notes_on_the_results": {"notes": ["At Hf, a coarser mesh of k-points may change the gradient by up to a quarter, or by 0.04 × 10²¹ V/m² where it is small.", "Where the asymmetry is near 1, Vzz's sign and axis say little.", "The remaining notes are on the crystal's structure and ground state.", "The crystal lies 62 meV per atom above another structure of this formula, one from OQMD in space group P6/mmm."]}, "run_times": {"this_property": ["r²SCAN single point with electric field gradients (6 atoms, 4,352 k-points): 20 s on 16 vCPUs (Intel Xeon).", "r²SCAN single point with electric field gradients (6 atoms, 2,016 k-points): 20 s on 4 vCPUs (AMD EPYC).", "Together these used 6.7 vCPU-minutes."]}}